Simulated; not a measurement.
{"formula": "C6H6AsBrO3", "space_group": "P2_1/c", "property": "orbital make-up of the electronic states", "method": {"name": "r²SCAN+rVV10, with Löwdin's projections of the states", "program": "our DFT code", "known_error": "In our tests on 61 crystals, our DFT code and VASP agreed within 0.05 eV on a centre and 1 point on a share nine times in ten, but another choice of orbitals often changes a share by 10 to 60% of itself, and typically moves a centre by 0.1 eV, or by 0.3 for an early metal's d and 0.7 for a metal's p."}, "notes": ["Our DFT code projects the states on free atoms' orbitals, made orthogonal by Löwdin's method, and our own script averages over energy, so counts and shares are approximate.", "A shell's centre is the mean energy of the middle 80% of its filled states, over all its element's atoms, and its marks are the means around their 10% and 90% points. Its count includes its share of the bonds, so a formally empty shell has one too.", "What a shell has below the lowest energy that is counted, as in the 2s bands of N, O and F, is left out, so its count can be short.", "Energies are from the valence-band top, and states are counted down to −12 eV, or −17 for As 4s. A shell may have gaps between its marks, so its centre is a mean and needn't be a level. Weight in a distant band can pull a mark far out, and the centre too.", "The shares of the highest filled and the lowest empty state are means over any states that are degenerate with them. Those within 0.3 eV can differ, since a flatter band nearby can outweigh that state.", "The rest of the states lies in shells that aren't named, such as most elements' outer s, or in no orbital, as between the atoms.", "These states are calculated without spin–orbit coupling, which would split Br 4p.", "The remaining notes are on the crystal's structure and ground state.", "In a crystal of molecules, the gap in r²SCAN+rVV10 was typically 35 to 45% narrower than by G₀W₀ in our tests."], "structure": {"cell": {"a": 9.295, "b": 9.06, "c": 10.074, "beta": 116.05}, "sites": [["C", "4e", 0.0243, 0.1757, 0.4288], ["C", "4e", 0.0328, 0.0846, 0.3217], ["C", "4e", 0.1531, 0.1784, 0.5682], ["C", "4e", 0.164, -0.005, 0.3493], ["C", "4e", 0.2849, 0.0884, 0.5971], ["C", "4e", 0.2913, 0.5041, 0.9893], ["H", "4e", 0.081, 0.7419, 0.0944], ["H", "4e", 0.1502, 0.2491, 0.6536], ["H", "4e", 0.1689, 0.5743, 0.7641], ["H", "4e", 0.3932, 0.5759, 0.0127], ["H", "4e", 0.4241, 0.7145, 0.2723], ["H", "4e", 0.4282, 0.1425, 0.9904], ["As", "4e", 0.4639, 0.093, 0.7854], ["O", "4e", 0.381, 0.6862, 0.7282], ["O", "4e", 0.4135, 0.1996, 0.8997], ["O", "4e", 0.4662, 0.0726, 0.1478], ["Br", "4e", 0.1411, 0.5797, 0.3702]], "relaxed_in": "r²SCAN+rVV10", "starting_structure": "a measured one from the Crystallography Open Database"}, "values": {"filled_shells": {"C 2p": {"electrons_per_atom": 2.8, "centre_eV": -4.23, "lower_mark_eV": -9.0, "upper_mark_eV": -0.5}, "H 1s": {"electrons_per_atom": 0.6, "centre_eV": -5.71, "lower_mark_eV": -9.6, "upper_mark_eV": -2.8}, "As 4s": {"electrons_per_atom": 0.7, "centre_eV": -9.87, "lower_mark_eV": -11.9, "upper_mark_eV": -5.8}, "As 4p": {"electrons_per_atom": 1.4, "centre_eV": -5.4, "lower_mark_eV": -8.0, "upper_mark_eV": -2.9}, "O 2p": {"electrons_per_atom": 4.9, "centre_eV": -3.23, "lower_mark_eV": -7.4, "upper_mark_eV": -1.3}, "Br 4p": {"electrons_per_atom": 5.0, "centre_eV": -1.77, "lower_mark_eV": -4.9, "upper_mark_eV": -0.2}}, "shares_within_0.3_eV_of_the_valence_band_top_percent": {"C 2p": 54, "Br 4p": 40, "O 2p": 5, "the rest": 1}, "shares_within_0.3_eV_of_the_conduction_band_bottom_percent": {"C 2p": 81, "As 4p": 6, "O 2p": 4, "Br 4p": 2, "the rest": 7}, "shares_of_the_highest_filled_state_percent": {"Br 4p": 49, "C 2p": 47, "O 2p": 4, "the rest": 1}, "shares_of_the_lowest_empty_state_percent": {"C 2p": 80, "As 4p": 7, "O 2p": 4, "Br 4p": 1, "H 1s": 1, "the rest": 7}}, "ground_state": {"method": "r²SCAN+rVV10", "program": "our DFT code", "energy_above_hull_meV_per_atom": 245, "magnetic_order": "none"}, "run_times": {"this_property": ["Our DFT code, r²SCAN+rVV10 single point with density of states (68 atoms, 3×3×3 k-mesh, 252-point k-mesh for the density of states): 1.7 min on 16 vCPUs (AMD EPYC)."]}}